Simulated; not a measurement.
{"formula": "Ba3Au4Ga2", "space_group": "C2/m", "property": "plasma frequency and Fermi velocity", "method": {"name": "r²SCAN", "program": "The DFT code and BoltzTraP2 26.3.1", "known_error": "In our tests on 28 metals, its plasma frequencies missed the measured ones by 13% in the median and were mostly too high, most of all in the magnets Fe and FeSn, at 1.7 and 2.6 times the measured."}, "notes": ["BoltzTraP2 interpolated the bands from 1675 irreducible k-points. The sums over the Fermi surface are at 300 K, without spin–orbit coupling. The plasma frequency is Drude's, unscreened. All electrons are taken to have one mean free path λ, which isn't calculated. Correlations that make electrons heavier are left out."], "structure": {"cell": {"a": 12.263, "b": 4.646, "c": 9.192, "beta": 103.12}, "sites": [["Ba", "2a", 0, 0, 0], ["Ba", "4i", 0.3363, 0, 0.3256], ["Au", "4i", 0.0638, 0, 0.3845], ["Au", "4i", 0.2865, 0, 0.9308], ["Ga", "4i", 0.3867, 0, 0.7097]], "relaxed_in": "r²SCAN", "starting_structure": "a calculated one from the Alexandria database"}, "values": {"plasma_frequency_eV": 3.43, "rms_fermi_velocity_1e5_m_per_s": 4.61, "resistivity_times_mean_free_path_1e-16_ohm_m2": 21.3, "lowest_plasma_frequency_eV": 2.94, "highest_plasma_frequency_eV": 3.9, "resistivity_times_mean_free_path_along_best_axis_1e-16_ohm_m2": 18.5, "resistivity_times_mean_free_path_along_worst_axis_1e-16_ohm_m2": 23.9}, "ground_state": {"method": "r²SCAN", "program": "dft", "energy_above_hull_meV_per_atom": 51, "magnetic_order": "none"}, "notes_on_the_results": {"notes": ["The plasma frequency is 3.90 eV along b, 3.39 at 10° from c and 2.94 at 10° from the normal to the bc plane, with a root mean square of 3.43. On their own k-mesh, these sums have 0.60 states per eV and atom at the Fermi level.", "The resistivity times λ is 18.5 × 10⁻¹⁶ Ω m² along b, 22.1 at 4° from the normal to the ab plane and 23.9 at 4° from a, with a harmonic mean of 21.3."]}, "run_times": {"this_property": ["r²SCAN single point with band energies, 8 runs (9 atoms, 200 k-points): from 9 s (bands at 86 k-points) to 30 s (bands at 837 k-points) on 16 vCPUs (AMD EPYC), summing to 2.9 min.", "BoltzTraP2, band interpolation and Boltzmann transport, 4 runs (9 atoms): from 4 s (6 bands, 86 irreducible k-points) to 21 s (7 bands, 1,675 irreducible k-points) on 4 vCPUs (AMD EPYC), summing to 37 s.", "Together these used 49 vCPU-minutes."]}}